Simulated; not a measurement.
{"formula": "SrCuSF", "space_group": "P4/nmm", "property": "surface energy and band edges", "of": {"face": "(1 0 1)", "termination": "S, with CuF at 0.57 Å beneath it as cut"}, "method": {"name": "r²SCAN on a slab, with HSE06 for the band edges that are marked so", "program": "dft", "known_error": "In our tests on ten faces, ionisation energies were on average 0.4 eV off in HSE06 and 0.8 in r²SCAN, and up to 1.1 and 1.7 too low (MgO), and seven faces' affinities 0.3 and 0.4 eV off on average, and up to 0.9 and 1.2; the surface energy is untested."}, "notes": ["The band edges are the crystal's own, and leave out the face's states in the gap.", "The cut breaks 10.7 Sr–S (3.15 Å), 5.3 Cu–Cu (2.78 Å), 5.3 Cu–S (2.41 Å) and 5.3 Sr–F (2.45 Å) bonds per nm², for the two new faces together.", "The Cu–Cu pairs were taken for bonds by their distances alone. Here those atoms are at most weakly bonded to each other, so those pairs are better read as contacts.", "The slab is bare and stoichiometric. A learned potential (PET-OMat) chose its cut and starting positions, from which r²SCAN relaxed it, with its middle held. A reconstruction may have been missed.", "The remaining notes are on the crystal's structure and ground state.", "r²SCAN puts Cu's and Ag's filled d levels too high, so such a compound's gap is typically 0.6 to 1.1 eV too narrow, and can close."], "values": {"surface_energy_J_per_m2": 0.66, "ionisation_energy_eV": 4.29, "electron_affinity_eV": 2.25, "ionisation_energy_hse06_eV": 4.94, "electron_affinity_hse06_eV": 2.06, "gap_at_face_eV": 1.66, "filled_surface_states_above_valence_top_eV": 0.17, "empty_surface_states_below_conduction_bottom_eV": 0.22, "tensile_surface_stress_averaged_over_directions_N_per_m": 0.5, "outer_atoms_move_out_from_slab_middle_A": {"S": -0.12}}, "structure": {"origin_choice": 2, "cell": {"a": 3.935, "c": 8.664}, "sites": [["Sr", "2c", 0.25, 0.25, 0.3308], ["Cu", "2a", 0.75, 0.25, 0], ["S", "2c", 0.25, 0.25, 0.8396], ["F", "2b", 0.75, 0.25, 0.5]], "relaxed_in": "r²SCAN", "starting_structure": "a calculated one from the Materials Project", "slab": {"atoms": 40, "thickness_A": 17.9, "surface_cell": {"a": 3.94, "b": 9.52, "gamma": 90.0}}}, "ground_state": {"method": "r²SCAN", "program": "dft", "energy_above_hull_meV_per_atom": 0, "magnetic_order": "none"}, "notes_on_the_results": {"notes": ["Another cut of this face gives 0.73 J/m²."]}, "run_times": {"this_property": ["The learned potential PET-OMat, first guess at the structure, which DFT may not use (8 atoms): 7 s on 4 vCPUs (AMD EPYC).", "The learned potential PET-OMat, screening and relaxations of candidate slabs, 3 runs (at most 128 atoms): from 25 s (1 face) to 3.5 min (12 faces) on 16 vCPUs (AMD EPYC), summing to 4.5 min.", "r²SCAN relaxation in a fixed cell, 8 runs (10 k-points, cell with vacuum): from 12 s (24 atoms, 5 steps) to 45 s (40 atoms, 6 steps) on 16 vCPUs (AMD EPYC), summing to 3.6 min.", "r²SCAN single point, 11 runs: from 10 s (8 atoms, 126 k-points) to 72 s (32 atoms, 12 k-points, cell with vacuum) on 4 vCPUs (AMD EPYC), summing to 6.3 min.", "r²SCAN single point, 4 runs (cell with vacuum): from 16 s (40 atoms, 18 k-points) to 29 s (48 atoms, 12 k-points) on 16 vCPUs (AMD EPYC), summing to 86 s.", "r²SCAN single point with band energies, 4 runs (cell with vacuum): from 30 s (40 atoms, 18 k-points, bands at 21 k-points) to 85 s (48 atoms, 12 k-points, bands at 21 k-points) on 16 vCPUs (AMD EPYC), summing to 3.3 min.", "r²SCAN single point with band energies (8 atoms, 64 k-points, bands at 1 k-point): 8 s on 4 vCPUs (AMD EPYC).", "HSE06 single point (8 atoms, 64 k-points): 12 s on 16 vCPUs (AMD EPYC).", "HSE06 single point, 4 runs (8 k-points, cell with vacuum): from 3.9 min (24 atoms) to 16 min (32 atoms) on 16 vCPUs, summing to 30 min.", "Together these used 12 vCPU-hours.", "These runs were for 4 cuts of its faces together."]}}